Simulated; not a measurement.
{"formula": "Ti3VSe8", "space_group": "R-3m", "property": "relaxed structure and formation energy", "method": {"name": "r²SCAN+rVV10", "program": "dft", "known_error": "On layered crystals in our tests, it missed measured formation enthalpies by 0.08 eV per atom and volumes by 1.9% on average. Its competing phases and elements may have used any of our builds. Put on one zero, their energies agreed within 0.13 meV per atom in nine of ten, but about one magnetic run in fifty ended in another state."}, "notes": ["A learned potential took the relaxation's first steps, and DFT finished it. No distortion of lower symmetry was looked for, except any that an order of spins or orbitals brings, so the crystal may be unstable against one.", "The hull is built from a list of measured and predicted phases of these elements, in the same method. Most of those were relaxed by a learned potential and then loosely by DFT, which in a few left the potential's cell as it was.", "In our tests the cohesive energies of 22 transition metals missed by 0.4 eV per atom on average, and a compound carries its elements' errors in proportion.", "The states at the Fermi level are averaged over about 0.1 eV.", "A label such as Se1 counts that element's sites, in the structure's order.", "The formation energy is relative to ω-Ti (lower in r²SCAN+rVV10 than its usual form), bcc V and trigonal Se.", "Our list of phases has no other structure of this formula, so none was compared.", "Without a U, r²SCAN+rVV10 can turn an insulating sulfide or selenide with moments into a metal, as r²SCAN did GaV₄S₈ in our tests, though most such metals had no gap in HSE06 either.", "r²SCAN+rVV10 can give a metal moments that are too large, or that the real one lacks, and can choose the wrong order."], "caution": "Some of these results are doubtful; see the notes after them.", "structure": {"cell": {"a": 6.999, "c": 18.908}, "sites": [["Ti", "9d", 0.5, 0, 0.5], ["V", "3b", 0, 0, 0.5], ["Se", "6c", 0, 0, 0.2486], ["Se", "18h", 0.1654, 0.8346, 0.581]], "relaxed_in": "r²SCAN+rVV10", "before_relaxation": {"source": "a calculated one from the Alexandria database", "space_group": "R-3m", "cell": {"a": 6.972, "c": 20.575}, "sites": [["Ti", "9d", 0.5, 0, 0.5], ["V", "3b", 0, 0, 0.5], ["Se", "6c", 0, 0, 0.2434], ["Se", "18h", 0.1644, 0.8356, 0.5758]]}}, "values": {"formation_energy_eV_per_atom": -1.171, "energy_above_hull_meV_per_atom": 22, "cohesive_energy_eV_per_atom": 4.61, "band_gap_eV": 0.0, "states_at_fermi_level_per_eV_per_atom": 0.32, "unenhanced_sommerfeld_coefficient_mJ_per_K2_per_mol_of_atoms": 0.77, "density_g_per_cm3": 5.13, "volume_Å3_per_atom": 22.28, "magnetic_order": "antiferromagnetic", "kind_of_order_is_decided_in_this_method": false, "net_moment_μB_per_formula_unit": 0.0, "dimensions_of_bonding": 2, "is_polar": false, "nearest_neighbours_Å": {"V–Se": 2.52, "Ti–Se": 2.54}, "neighbours": {"Ti": "6 Se (4 at 2.54 and 2 at 2.55 Å) [TiSe₆ octahedron, angles 87 to 93°]", "V": "6 Se at 2.52 Å [VSe₆ octahedron]", "Se1": "3 Ti at 2.55 Å", "Se2": "1 V at 2.52 Å and 2 Ti at 2.54 Å"}, "shortest_distances_of_other_pairs_Å": {"Ti–Ti": 3.5, "Ti–V": 3.5}, "lowest_mixture_of_other_formulas": [{"formula": "TiSe2", "space_group": "P-3m1", "share_of_atoms": 0.75, "formation_energy_eV_per_atom": -1.304, "structure_is_from": "the Materials Project"}, {"formula": "V5Se8", "space_group": "C2/m", "share_of_atoms": 0.187, "formation_energy_eV_per_atom": -0.987, "structure_is_from": "the Materials Project"}, {"formula": "V2Se9", "space_group": "C2/c", "share_of_atoms": 0.063, "formation_energy_eV_per_atom": -0.471, "structure_is_from": "the Materials Project"}], "energy_above_that_mixture_meV_per_atom": 22}, "notes_on_the_results": {"notes": ["Through its 6 Se, Ti shares edges with 4 Ti and 2 V. Through its 6 Se, V shares edges with 6 Ti.", "The strongest bonds, judged by their lengths, form layers, and the shortest contact between those is Se–Se at 3.80 Å.", "The magnetic order is undecided, since the lowest states are too close to rank with confidence."]}, "run_times": {"relaxation_and_ground_state": ["The learned potential PET-OMat, first guess at the structure, which DFT may not use (12 atoms): 7 s on 4 vCPUs (AMD EPYC).", "r²SCAN+rVV10 single point, 3 runs (12 atoms): from 11 s (6×6×6 k-mesh, light settings) to 23 s (108 k-points, spin-polarised, light settings) on 4 vCPUs, summing to 55 s.", "r²SCAN+rVV10 single point, 16 runs (spin-polarised, light settings): from 8 s (12 atoms, 6×6×6 k-mesh) to 98 s (48 atoms, 64 k-points) on 16 vCPUs (AMD EPYC), summing to 6.3 min.", "r²SCAN+rVV10 relaxation, 6 runs (spin-polarised): from 18 s (12 atoms, 7×7×7 k-mesh, 4 steps) to 5.5 min (48 atoms, 36 k-points, 9 steps) on 16 vCPUs (AMD EPYC), summing to 12 min.", "r²SCAN+rVV10 relaxation, 3 runs (spin-polarised): from 97 s (12 atoms, 162 k-points, 6 steps) to 4.9 min (24 atoms, 81 k-points, 9 steps) on 16 vCPUs (AMD EPYC), summing to 9.5 min.", "r²SCAN+rVV10 single point with band energies (24 atoms, 256 k-points, bands at 50 k-points, spin-polarised): 59 s on 16 vCPUs (AMD EPYC).", "Together these used 7.6 vCPU-hours."]}}